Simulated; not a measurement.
{"formula": "Sr3Pd4Zn2", "space_group": "C2/m", "property": "optical response and colour of a metal", "method": {"name": "r²SCAN", "program": "dft", "known_error": "In our tests on 21 metals, its reflectance near 633 nm missed the measured one by 4 percentage points in the median, but by 19 to 28 in copper, TiN and AuAl₂, and in an earlier test by 38 in VN."}, "notes": ["The spectrum is that of independent particles, without local fields or spin–orbit coupling. The free electrons' damping isn't calculated, but taken as 0.1 eV. The transitions between bands are smeared by 0.1 eV, and their lifetimes, which would smooth peaks and dips, are left out.", "A reflectance is a flat surface's at normal incidence, and the colour is that of its mirror reflection in daylight. They and ε are means over polarisations. The film is free-standing and has that mean ε, and the sunlight is AM1.5G. The sphere is far smaller than the wavelength, and a value for a range is a mean over photon energy.", "The lowest plasmon is taken as the first energy at which ε₁ rises through zero with an ε₂ under 2, or under 5 if that zero is sharp. The strongest peak of energy loss can lie far higher."], "structure": {"cell": {"a": 11.107, "b": 4.454, "c": 8.745, "beta": 108.69}, "sites": [["Sr", "2a", 0, 0, 0], ["Sr", "4i", 0.3693, 0, 0.3029], ["Pd", "4i", 0.1011, 0, 0.4279], ["Pd", "4i", 0.2804, 0, 0.9274], ["Zn", "4i", 0.3278, 0, 0.6626]], "relaxed_in": "r²SCAN", "starting_structure": "a calculated one from the Alexandria database"}, "values": {"unscreened_plasma_energy_of_free_electrons_eV": 3.97, "least_unscreened_plasma_energy_over_polarisations_eV": 3.16, "polarisation_of_plasmon_and_onset": "in the direction in which the crystal conducts best", "lowest_plasmon_eV": 6.84, "interband_onset_eV": null, "reflectance_percent": {"450 nm": 46, "550 nm": 52, "633 nm": 53, "650 nm": 53}, "permittivity_at_633_nm": {"ε1": -2.1, "ε2": 15}, "interband_ε2": {"0.5 eV": 44, "0.75 eV": 27, "1 eV": 17, "1.25 eV": 15, "1.5 eV": 14, "2 eV": 14, "3 eV": 8.2, "5 eV": 3.4}, "plasmonic_quality_−ε1/ε2_at_633_nm": 0.14, "colour_CIELAB": {"L*": 77, "a*": 0, "b*": 6, "C*": 6}, "sunlight_absorbed_by_an_opaque_piece_percent": 44, "daylight_through_a_10_nm_film_percent": 34, "width_of_hyperbolic_range_eV": 0.0, "absorption_of_a_small_sphere_in_water_um2_per_um3": {"400 to 700 nm": 25, "700 to 1350 nm": 7.8}, "mean_interband_ε2_from_800_to_2500_nm": 21}, "ground_state": {"method": "r²SCAN", "program": "dft", "energy_above_hull_meV_per_atom": 48, "magnetic_order": "none"}, "notes_on_the_results": {"notes": ["The free electrons' plasma energy is 3.97 eV (4.6 along b, 4.0 at 31° from c and 3.2 at 49° from a). The plasmon is given for light polarised in the direction in which the crystal conducts best. With the transitions between bands, the lowest plasmon lies at 6.84 eV, where that polarisation's ε₁ rises through zero and ε₂, with the free electrons' part, is 1.5.", "For light polarised in the direction in which the crystal conducts best, the ε₂ of the transitions between bands is already over 1 at 0.3 eV, the lowest energy that is looked at, so no onset is given. A clear window, in which it stays under 1 just above the plasmon, is looked for only where the plasmon lies under 5 eV.", "At 633 nm, by axis, ε is −5.4 + 14i at 26° from c, −2.8 + 13i along b and 1.8 + 18i at 45° from a. Depending on the polarisation, the reflectance runs from 50 to 57%, a contrast of 6 points by the unrounded values.", "The absorption of a small sphere of it in water has no strong, clear peak between 0.5 and 5 eV, but rises to 132 μm² per μm³ by 5 eV. The sphere's plasmon needs ε₁ near −3.5 and a small ε₂.", "From 1.01 eV to 2.07 eV, ε₁ is negative for one polarisation and positive for another, and that is the widest of several such stretches. But to count as hyperbolic it has to be larger in size than ε₂ in both, and no such range is 0.05 eV wide. Within that stretch it comes nearest at 1.56 eV, where ε is −7.4 + 14i at 19° from c and 7.4 + 14i at 38° from a.", "The remaining notes are on the crystal's structure and ground state.", "Another structure of this formula, one from Alexandria in space group C2/m too but with its atoms arranged differently, lies 39 meV per atom below the crystal."]}, "run_times": {"this_property": ["r²SCAN single point with independent-particle optics (9 atoms, 375 k-points, 158 bands, k·p interpolation between the k-points): 53 s on 16 vCPUs (Intel Xeon)."]}}